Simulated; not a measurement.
{"formula": "RbAg3SeS", "space_group": "C2/m", "property": "relaxed structure and formation energy", "method": {"name": "r²SCAN", "program": "dft", "known_error": "On compounds other than oxides and halides in our tests, it missed measured formation enthalpies by 0.06 eV per atom and volumes by 1.6% on average. Its competing phases and elements may have used any of our builds. Put on one zero, their energies agreed within 0.13 meV per atom in nine of ten, but about one magnetic run in fifty ended in another state."}, "notes": ["A learned potential took the relaxation's first steps, and DFT finished it. No distortion of lower symmetry was looked for, except any that an order of spins or orbitals brings, so the crystal may be unstable against one.", "The hull is built from a list of measured and predicted phases of these elements, in the same method. Most of those were relaxed by a learned potential and then loosely by DFT, which in a few left the potential's cell as it was.", "In our tests the cohesive energies of 22 transition metals missed by 0.4 eV per atom on average, and a compound carries its elements' errors in proportion.", "A label such as Ag1 counts that element's sites, in the structure's order.", "The formation energy is relative to bcc Rb, fcc Ag, trigonal Se and orthorhombic S₈.", "Our list of phases has no other structure of this formula, so none was compared.", "r²SCAN puts Cu's and Ag's filled d levels too high, so such a compound's gap is typically 0.6 to 1.1 eV too narrow, and can close."], "caution": "Some of these results are doubtful; see the notes after them.", "values": {"formation_energy_eV_per_atom": -0.515, "energy_above_hull_meV_per_atom": 0, "cohesive_energy_eV_per_atom": 2.99, "band_gap_eV": 0.43, "gap_is_direct": true, "least_direct_gap_eV": 0.43, "density_g_per_cm3": 5.97, "volume_Å3_per_atom": 24.1, "magnetic_order": "none", "dimensions_of_bonding": 3, "is_polar": false, "nearest_neighbours_Å": {"Ag–S": 2.5, "Ag–Se": 2.63, "Rb–S": 3.42}, "neighbours": {"Rb": "4 S (2 at 3.42 and 2 at 3.55 Å) and 3 Se (2 at 3.55 and 1 at 3.69 Å)", "Ag1": "2 S at 2.58 Å, 1 Se at 2.77 Å and 7 Ag at 2.97 to 3.12 Å", "Ag2": "1 S at 2.62 Å, 3 Se (1 at 2.63 and 2 at 3.12 Å) and 5 Ag (2 at 2.89, 1 at 2.92 and 2 at 2.97 Å) [AgSSe₃ tetrahedron, uneven bonds, angles 87 to 120°]", "Ag3": "1 S at 2.50 Å, 2 Se at 2.73 Å and 6 Ag at 2.92 to 3.12 Å", "Se": "6 Ag (4 at 2.63 to 2.77 and 2 at 3.12 Å) and 3 Rb (2 at 3.55 and 1 at 3.69 Å)", "S": "4 Ag (1 at 2.50, 2 at 2.58 and 1 at 2.62 Å) and 4 Rb (2 at 3.42 and 2 at 3.55 Å) [SAg₄Rb₄ square antiprism]"}, "shortest_distances_of_other_pairs_Å": {"Rb–Ag": 3.81, "Rb–Rb": 3.97}, "lowest_mixture_of_other_formulas": [{"formula": "RbAg5S3", "space_group": "P-62c", "share_of_atoms": 0.5, "formation_energy_eV_per_atom": -0.402, "structure_is_from": "the Materials Project"}, {"formula": "Rb2Ag4Se3", "space_group": "C2/m", "share_of_atoms": 0.5, "formation_energy_eV_per_atom": -0.625, "structure_is_by_analogy": true}], "energy_above_that_mixture_meV_per_atom": -1}, "structure": {"cell": {"a": 16.489, "b": 4.31, "c": 8.896, "beta": 113.82}, "sites": [["Rb", "4i", 0.128, 0, 0.0443], ["Ag", "4i", 0.0558, 0, 0.4004], ["Ag", "4i", 0.3132, 0, 0.5614], ["Ag", "4i", 0.4102, 0, 0.3493], ["Se", "4i", 0.1998, 0, 0.7014], ["S", "4i", 0.4783, 0, 0.7748]], "relaxed_in": "r²SCAN", "before_relaxation": {"source": "a calculated one, made by putting other elements into a structure from the Materials Project or the Crystallography Open Database and relaxing it with the learned potential PET-OMat", "space_group": "C2/m", "cell": {"a": 16.647, "b": 4.356, "c": 9.026, "beta": 114.39}, "sites": [["Rb", "4i", 0.1289, 0, 0.0453], ["Ag", "4i", 0.055, 0, 0.3977], ["Ag", "4i", 0.3143, 0, 0.5659], ["Ag", "4i", 0.4101, 0, 0.3499], ["Se", "4i", 0.1986, 0, 0.697], ["S", "4i", 0.48, 0, 0.7753]]}}, "notes_on_the_results": {"notes": ["With a gap as narrow as this crystal's, r²SCAN can put the wrong valley lowest, as it does in Ge.", "Through its 1 Se and 2 S, Ag1 shares edges with 2 Ag, and corners with 7 Ag (Ag–Se/S–Ag 66 to 113°). Through its 3 Se and 1 S, Ag2 shares edges with 5 Ag, and corners with 8 Ag (Ag–Se/S–Ag 87 to 125°). Through its 2 Se and 1 S, Ag3 shares an edge with 1 Ag, and corners with 11 Ag (Ag–Se/S–Ag 66 to 125°). That count leaves out Rb.", "No moments survive from a start with parallel spins.", "The band gap is direct, at Γ. The valence bands are as high at a point near k = (0.21, 0, −0.2), to within 0.01 eV. Here k is in the reciprocal axes of the conventional cell."]}, "run_times": {"relaxation_and_ground_state": ["The learned potential PET-MAD, first guess at the structure, which DFT may not use (12 atoms): 13 s on 4 vCPUs (AMD EPYC).", "r²SCAN single point, 2 runs (12 atoms): 19 s (36 k-points, spin-polarised) and 28 s (144 k-points) on 4 vCPUs (Intel Xeon).", "r²SCAN single point (12 atoms, 192 k-points): 31 s on 16 vCPUs (Intel Xeon).", "r²SCAN relaxation (12 atoms, 80 k-points, 5 steps): 9 s on 16 vCPUs (AMD EPYC).", "r²SCAN single point with band energies (12 atoms, 80 k-points, bands at 157 k-points): 22 s on 16 vCPUs (Intel Xeon).", "r²SCAN single point with band energies, 4 runs (12 atoms, 80 k-points): from 22 s (bands at 15 k-points) to 42 s (bands at 20 k-points) on 4 vCPUs (Intel Xeon), summing to 2.1 min.", "Together these used 29 vCPU-minutes."]}}